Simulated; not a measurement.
{"formula": "KIn2Sn2Br7", "space_group": "Imm2", "property": "band gap", "method": {"name": "HSE06, without phonons or spin–orbit coupling, but for the values that name the coupling", "program": "dft", "known_error": "In our tests on 31 oxides and halides of Zn, Cd, Ga, In, Ge, Sn or Sb, HSE06's gap was nearly always narrower than the measured one, by 0.55 eV on average."}, "notes": ["The change that spin–orbit coupling makes to the gap is from HSE06 made self-consistent with it.", "If this is a halide perovskite, its gap with the coupling is far too narrow: in our tests by 0.5 eV with germanium, and in static cubic cells by 1.1 to 2.1 with tin and 1.5 with lead.", "Coordinates of k are in the reciprocal axes of the conventional cell."], "values": {"band_gap_eV": 2.02, "gap_type": "direct", "valence_top_at": "zone-boundary point k = (0.5, 0.5, 0.5)", "conduction_bottom_at": "zone-boundary point k = (0.5, 0.5, 0.5)", "least_direct_gap_eV": 2.02, "band_gap_with_spin_orbit_eV": 1.83, "least_direct_gap_with_spin_orbit_eV": 1.83}, "structure": {"cell": {"a": 5.749, "b": 23.985, "c": 6.373}, "sites": [["K", "2a", 0, 0, 0], ["In", "4d", 0, 0.2917, 0.519], ["Sn", "4d", 0, 0.3849, 0.9097], ["Br", "2b", 0, 0.5, 0.7986], ["Br", "4d", 0, 0.1134, 0.3624], ["Br", "4d", 0, 0.2635, 0.0645], ["Br", "4d", 0, 0.415, 0.3182]], "relaxed_in": "r²SCAN+rVV10", "starting_structure": "a calculated one from the Alexandria database"}, "ground_state": {"method": "r²SCAN+rVV10", "program": "dft", "energy_above_hull_meV_per_atom": 89, "band_gap_eV": 1.72, "band_gap_with_spin_orbit_eV": 1.54, "magnetic_order": "none"}, "notes_on_the_results": {"notes": ["The valence bands are as high at the zone-boundary point k = (0.5, 0, 0.5), to within 0.01 eV."]}, "run_times": {"this_property": ["HSE06 single point with band energies, 2 runs (12 atoms): 12 s (9 k-points, bands at 2 k-points) and 16 s (25 k-points, bands at 4 k-points) on 16 vCPUs.", "HSE06+SOC single point with band energies (12 atoms, 9 k-points, bands at 2 k-points): 83 s on 16 vCPUs (Intel Xeon).", "Together these used 30 vCPU-minutes."]}}